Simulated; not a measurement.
{"formula": "Cs3Rh2Br9", "space_group": "P6_3/mmc", "property": "Bader charges", "method": {"name": "r²SCAN+rVV10, with Bader's analysis of the density", "program": "our DFT code", "known_error": "In our tests on over 100 crystals, our DFT code's and VASP's mean charges of an element differed by 0.01 e in the median, and by about 0.3 e at most, in perchlorates, where our DFT code's match a calculation with all the electrons."}, "notes": ["Sites are numbered by element in the order of the structure's list, and are given only where an element's atoms differ by 0.05 e or more.", "A Bader charge is not an oxidation state: in a salt it's usually smaller, and in an alloy it also counts how the atoms share the space.", "Our own script averages the atoms' charges, and gives any maximum of the density on a bond between two like atoms of a non-metal or metalloid to those atoms.", "The remaining notes are on the crystal's structure and ground state.", "In our tests on compounds of Rh, Ir, Pd, Pt or Au with oxygen or a halogen, the gap in r²SCAN+rVV10 was typically 30 to 50% narrower than HSE06's, which may itself be too wide."], "values": {"mean_charges_e": {"Cs": 0.85, "Rh": 0.72, "Br": -0.44}, "charges_of_unlike_sites_e": {"Br1": -0.4, "Br2": -0.46}, "mean_basin_volumes_Å3": {"Cs": 36.3, "Rh": 14.5, "Br": 34.1}}, "structure": {"cell": {"a": 7.434, "c": 18.619}, "sites": [["Cs", "2b", 0, 0, 0.25], ["Cs", "4f", "1/3", "2/3", 0.0756], ["Rh", "4f", "1/3", "2/3", 0.6638], ["Br", "6h", 0.5129, 0.0258, 0.25], ["Br", "12k", 0.1755, 0.351, 0.5895]], "relaxed_in": "r²SCAN+rVV10", "starting_structure": "a calculated one from the Alexandria database"}, "ground_state": {"method": "r²SCAN+rVV10", "program": "our DFT code", "energy_above_hull_meV_per_atom": 0, "magnetic_order": "none"}, "run_times": {"this_property": ["Our DFT code, r²SCAN+rVV10 single point with Bader charges (28 atoms, 50 k-points): 26 s on 16 vCPUs (Intel Xeon)."]}}